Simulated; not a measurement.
{"formula": "Sr4InAl3", "space_group": "Pmm2", "property": "Bader charges", "method": {"name": "r²SCAN, with Bader's analysis of the density", "program": "our DFT code", "known_error": "In our tests on over 100 crystals, our DFT code's and VASP's mean charges of an element differed by 0.01 e in the median, and by about 0.3 e at most, in perchlorates, where our DFT code's match a calculation with all the electrons."}, "notes": ["Sites are numbered by element in the order of the structure's list, and are given only where an element's atoms differ by 0.05 e or more.", "A Bader charge is not an oxidation state: in a salt it's usually smaller, and in an alloy it also counts how the atoms share the space.", "Our own script averages the atoms' charges, and gives any maximum of the density on a bond between two like atoms of a non-metal or metalloid to those atoms.", "Electrons between the atoms, as in an electride, count as an atom's unless the density has a maximum there."], "structure": {"cell": {"a": 4.912, "b": 4.612, "c": 12.201}, "sites": [["Sr", "1a", 0, 0, 0], ["Sr", "1b", 0, 0.5, 0.2821], ["Sr", "1c", 0.5, 0, 0.4957], ["Sr", "1d", 0.5, 0.5, 0.7837], ["In", "1a", 0, 0, 0.7042], ["Al", "1b", 0, 0.5, 0.5767], ["Al", "1c", 0.5, 0, 0.1956], ["Al", "1d", 0.5, 0.5, 0.0855]], "relaxed_in": "r²SCAN", "starting_structure": "a calculated one from the Alexandria database"}, "values": {"mean_charges_e": {"Sr": 1.3, "In": -1.72, "Al": -1.16}, "charges_of_unlike_sites_e": {"Al1": -0.93, "Al2": -1.28, "Al3": -1.27}, "mean_basin_volumes_Å3": {"Sr": 24.3, "In": 49.9, "Al": 43.1}}, "ground_state": {"method": "r²SCAN", "program": "our DFT code", "energy_above_hull_meV_per_atom": 60, "magnetic_order": "none"}, "run_times": {"this_property": ["Our DFT code, r²SCAN single point with Bader charges (8 atoms, 336 k-points): 37 s on 4 vCPUs (AMD EPYC)."]}}